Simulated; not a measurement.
{"formula": "Li3BO3", "space_group": "P2_1/c", "property": "point defect", "of": {"defect": "Cl on O's site", "site": ["O", "4e", 0.1363, 0.1736, 0.7215]}, "method": {"name": "r²SCAN supercell at one k-point, searched from several starting structures in PBEsol, relaxed in VASP, given its energies by single points in our DFT code, corrected for its size, and set against HSE06's band edges", "program": "VASP 6.6.1 for the supercells' structures, with our DFT code for their energies, our DFT code for the band edges and the permittivity, and pydefect 0.10.1 for the correction", "known_error": "Twenty donors' levels were 0.15 eV from measured ones on average, but the seven deeper than 0.1 eV were 0.4 off and the worst 1.4; formation energies were 0.5 eV off for Schottky and Frenkel pairs, nearly all in halides, and a like calculation of neutral oxygen vacancies was 0.8 eV off. All those tests but the oxygen vacancies' had VASP's energies for the supercells, and not our DFT code's. The cells weren't relaxed again in our DFT code, which would usually change the energies only slightly. A capture's relaxation and emission peak are more sensitive to that."}, "notes": ["The remaining notes are on the crystal's structure and ground state.", "The gap in r²SCAN is typically 20 to 30% too narrow, by our tests."], "caution": "Some of these results are doubtful; see the notes after them.", "values": {"host_band_gap_eV": 7.27, "stable_charges": [1, -1], "transition_levels": [{"charges": "+1/-1", "above_valence_band_eV": 4.74, "below_conduction_band_eV": 2.53}], "formation_energy_with_fermi_level_at_valence_band_top_eV": {"+1": -1.29, "0": 3.66, "-1": 8.19}, "formation_energy_with_fermi_level_in_mid_gap_eV": 2.35, "growth_for_these_energies": {"favours_the_defect": "most", "chemical_potentials_from_elements_at_0_K_eV": {"Cl": -3.28, "O": -4.75}, "in_equilibrium_with": ["solid B₆O from the Materials Project", "solid LiCl from the Materials Project", "solid Li₇B₁₈Cl (structure by analogy)"]}, "capture_of_a_carrier": {"charge_before": -1, "captures": "hole", "zero_phonon_line_eV": 4.53, "relaxation_energy_eV": 1.96, "mean_phonon_energy_meV": 101, "huang_rhys_factor": 19.4, "classical_barrier_to_nonradiative_capture_eV": 0.85, "emission_peak_if_radiative_eV": 2.58, "emission_width_at_300_K_eV": 1.07}}, "structure": {"cell": {"a": 3.24, "b": 9.143, "c": 8.272, "beta": 101}, "sites": [["Li", "4e", 0.0087, 0.2324, 0.4826], ["Li", "4e", 0.2239, 0.0231, 0.8879], ["Li", "4e", 0.4076, 0.5729, 0.8671], ["B", "4e", 0.302, 0.1861, 0.2458], ["O", "4e", 0.1363, 0.1736, 0.7215], ["O", "4e", 0.2725, 0.0935, 0.1118], ["O", "4e", 0.4728, 0.1375, 0.4015]], "relaxed_in": "r²SCAN", "starting_structure": "a measured one from the Crystallography Open Database"}, "ground_state": {"method": "r²SCAN", "program": "our DFT code", "energy_above_hull_meV_per_atom": 0, "magnetic_order": "none"}, "notes_on_the_results": {"notes": ["Charges from +1 to −1 were calculated, in a supercell of 112 atoms whose images lie 9.5 Å apart. There, at one mean-value k-point, away from Γ, VASP relaxed 13 defect structures with PBEsol, and then, with r²SCAN, the best at each charge that the defect held. A relaxation stops, often at its first step in the second functional, once it is predicted to gain under 4 meV more in the first or 8 meV in the second, and that gain is counted. One that runs out of steps may have up to 50 meV left. The size correction (after Kumagai and Oba) uses a static permittivity of 5.3 to 8.5 by axis. Of three sites it is on the one that is lowest at a charge of +1, by 0.12 and 0.21 eV in PBEsol. Its other charges were started only there, and on another site its levels may differ.", "Aligned by the mean electrostatic potential, HSE06's valence-band top lies 0.88 eV below r²SCAN's, and its conduction-band bottom 0.26 eV above r²SCAN's, whose gap is 6.13 eV with the supercell's settings. Unless it is said below, a deep level stays put while those edges move, so its depth changes by that edge's shift.", "The formation energies and levels are from single points in our DFT code with r²SCAN, at the same k-point, on the structures that VASP relaxed: the perfect cell's and the defect's at charges of +1, 0 and −1. The elements' energies are our DFT code's too, as the chemical potentials are. The structures, the spins, the orbitals that decide which states count and the relaxation that follows a capture are VASP's. So are r²SCAN's own gap and band edges above, and the energy by which the perfect crystal traps a carrier, which therefore compares only roughly with the energies here.", "The level (+1/−1) takes more than one electron at once (negative U), and there the charge 0 lies 0.21 eV higher.", "At a charge of +1, it has 1 B at 1.93 Å and 5 Li at 2.23 to 2.54 Å, where O had 1 B at 1.39 Å and 5 Li at 1.93 to 2.43 Å. At a charge of −1, it has 5 Li at 2.12 to 2.38 Å, where O had 1 B at 1.39 Å and 5 Li at 1.93 to 2.43 Å (of which 1 B is now 2.81 Å away), and lies 0.4 Å off the site, and one B atom has moved 1.2 Å away from the defect's site.", "At a charge of −1 the defect can capture a hole from the valence-band top, which frees 4.53 eV. The atoms then move, by 2.2 amu^½ Å in mass-weighted distance, and give 1.96 eV to phonons, so the emission peaks at 2.58 eV. Of that relaxation, 0.42 eV is the correction for the cell's size, mostly for the ions' polarisation beyond it. The motion and its forces are only those within the cell. By the forces that set off that motion, the phonons' mean energy is 101 meV, and so the Huang–Rhys factor is 19. That makes the band 1.05 eV wide at half its height in the cold, and 1.07 eV at 300 K. The two states' parabolas cross 0.85 eV up, which is the classical barrier to capture without light. Any error in HSE06's gap passes into these energies. This capture is at the level (0/−1), 4.53 eV above the valence-band top and 2.74 eV below the conduction-band bottom. That isn't among the levels above, since the state at a charge of 0 misses being stable by 0.21 eV where it comes nearest. In that state, with one unpaired electron and 47% of the atoms' spin on one B, it has 5 Li at 2.13 to 2.44 Å and 1 B at 2.52 Å, where O had 1 B at 1.39 Å and 5 Li at 1.93 to 2.43 Å, and lies 0.4 Å off the site, and one B atom has moved 0.8 Å away from the defect's site. Stiff modes rule the phonons' mean energy, so the Huang–Rhys factor is a lower bound. The hole is taken from its band's edge, though by this method it first traps itself in this crystal, by 0.97 eV, which would lower the zero-phonon line by as much. In our tests in GaN, this method's emission peaks were 0.15 to 0.9 eV too low.", "Cl₂ and O₂ are taken as no richer than at 1000 K and 1 bar, and all else is at 0 K. With the Fermi level less than 1.29 eV above the valence-band top its energy is below zero, so it would form until it had pushed the Fermi level back. The supercell's shape and volume were held, and the strain around this Cl reaches its images, so the formation energies may be too high or too low.", "Only the nearest neighbours are listed, so longer bonds may be left out. HSE06 often makes so wide a gap too narrow, by a few tenths of an eV or, in the widest, by over 2 eV, so levels may lie further from one edge or both than is given, and one just inside the true gap may be missed. The edges' error also passes into the formation energies of charged states, and of those with a shallow or localised carrier."]}, "run_times": {"this_property": ["Our DFT code, r²SCAN single point (28 atoms, 48 k-points): 10 s on 4 vCPUs (AMD EPYC).", "Our DFT code, HSE06 single point (28 atoms, 20 k-points): 38 s on 16 vCPUs (AMD EPYC).", "Our DFT code, r²SCAN single point with band energies (28 atoms, 108 k-points, bands at 4 k-points): 7 s on 16 vCPUs (AMD EPYC).", "Our DFT code, r²SCAN DFPT Γ-point phonons, permittivity and Born charges with their ground state (28 atoms, 48 k-points, further k-points of its own for the field's response): 37 s on 16 vCPUs (AMD EPYC).", "pydefect, finite-size charge corrections, 13 runs: 2 to 3 s each on 4 vCPUs, summing to 30 s.", "Our DFT code, r²SCAN single point, 4 runs (112 atoms, 1 k-point): from 17 s to 50 s (spin-polarised) on 4 vCPUs (Intel Xeon), summing to 2.4 min.", "Its runs, timed or not, include those on the perfect crystal, and any on an element, but not those behind its hull of competing phases."]}}